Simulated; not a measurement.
{"formula": "La2Ir", "space_group": "P-3m1", "property": "Bader charges", "method": {"name": "r²SCAN+rVV10, with Bader's analysis of the density", "program": "our DFT code", "known_error": "In our tests on over 100 crystals, our DFT code's and VASP's mean charges of an element differed by 0.01 e in the median, and by about 0.3 e at most, in perchlorates, where our DFT code's match a calculation with all the electrons."}, "notes": ["A Bader charge is not an oxidation state: in a salt it's usually smaller, and in an alloy it also counts how the atoms share the space.", "Our own script averages the atoms' charges, and gives any maximum of the density on a bond between two like atoms of a non-metal or metalloid to those atoms.", "Electrons between the atoms, as in an electride, count as an atom's unless the density has a maximum there.", "The values leave out spin–orbit coupling."], "structure": {"cell": {"a": 4.227, "c": 6.684}, "sites": [["La", "2d", "1/3", "2/3", 0.223], ["Ir", "1a", 0, 0, 0]], "relaxed_in": "r²SCAN+rVV10", "starting_structure": "a calculated one from the Alexandria database"}, "values": {"mean_charges_e": {"La": 1.02, "Ir": -2.04}, "mean_basin_volumes_Å3": {"La": 34.2, "Ir": 35.0}}, "ground_state": {"method": "r²SCAN+rVV10", "program": "our DFT code", "energy_above_hull_meV_per_atom": 53, "magnetic_order": "none"}, "notes_on_the_results": {"notes": ["The remaining notes are on the crystal's structure and ground state.", "Another structure of this formula, one from Alexandria in space group Pnma, lies 26 meV per atom below the crystal."]}, "run_times": {"this_property": ["Our DFT code, r²SCAN+rVV10 single point with Bader charges (3 atoms, 2,430 k-points): 33 s on 4 vCPUs (Intel Xeon)."]}}